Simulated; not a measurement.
{"material": "amorphous SiO₂/largely crystalline HfO₂ with an oxide layer of 50% Nb and 50% Sn", "family": "dipole layers between amorphous silica and largely crystalline hafnia", "design": {"dopant": "Sn", "codopant": "Nb", "share": 50}, "added_cations_1e14_per_cm2": {"Nb": 3.63, "Sn": 3.63}, "method": "Learned potentials made this structure. NEP89 quenched the two films, and PET-MAD relaxed them, and then, with every mass set to 25 u, melted the middle of the stack at 5000 K, held it at 3200 K for 4.5 ps, cooled it to 1400 K in 9 ps and then to 100 K, and relaxed it. r²SCAN at 500 eV (PAW, Γ point, dipole correction) then relaxed it for up to 12 steps, towards 0.12 eV/Å. Atoms tagged 0 stayed where the potentials put them, and those tagged 2 moved as one body. The undoped stacks' and crystalline oxides' values were calculated beforehand in the DFT code, with the same PAW files. A threshold shift is the vacuum step of a blank, which is the same stack with a layer of HfO₂, less this stack's.", "check_against_measurements": "This method missed its check: for six elements, differences between mean shifts were 0.32 V off, where 0.25 was allowed and predicting no change gives 0.44. That supports a large change's direction, and not its size. The other quantities are unchecked. No measured shift was compared for Nb. No measured shift was compared for Sn.", "limits": "There is no silicon channel, gate metal or fixed charge, and the layer was put at the interface by hand. The potentials have no explicit long-range electrostatics. PET-MAD's energies favour large dipoles more than r²SCAN's do, so it probably exaggerates differences between layers. The slab's free faces can set its gap. The melt's height is fixed by an assumed volume for each oxide, which the added thickness mostly repeats.", "note": "This is one small glass. Its step scatters from glass to glass by 0.6 to 1.2 V, depending on the layer, so only the mean of many is a prediction. A state's shares are as the DFT code divides it among the atoms, and another division would give other shares.", "zero_of_the_shifts": "The blank only adds HfO₂ to HfO₂, which should shift nothing, yet its vacuum step lies 0.26 ± 0.05 V from that of the stack with no layer, for an unknown cause. So the zero of these shifts is unsure by about that much, and those from the blank were mostly more negative than the measured ones. This layer's mean shift is negative from the blank and positive from the stack with no layer, so the calculation doesn't show which way it moves a threshold.", "threshold_shift_of_all_cells_V": {"mean": -0.095, "standard_error": 0.073, "cells": 119, "mean_from_the_stack_with_no_layer": 0.182}, "r2SCAN": {"vacuum_step_hafnia_less_silica_eV": -1.686, "slab_gap_eV": 3.301, "highest_filled_state_shares": {"O": 0.95, "Si": 0.0, "Hf": 0.03, "Nb": 0.01, "Sn": 0.01}, "lowest_empty_state_shares": {"O": 0.34, "Si": 0.01, "Hf": 0.03, "Nb": 0.58, "Sn": 0.04}, "threshold_shift_V": -0.21, "largest_force_left_eV_per_angstrom": 0.09, "dopants": {"Nb": {"effective_coordination_number": 4.55, "oxygen_bond_angstrom": 1.91, "share_of_its_oxygens_on_Si": 0.33, "share_of_its_oxygens_on_Hf": 0.67}, "Sn": {"effective_coordination_number": 5.23, "oxygen_bond_angstrom": 2.036, "share_of_its_oxygens_on_Si": 0.37, "share_of_its_oxygens_on_Hf": 0.63}}, "Si_O_Si_bridges": 41, "oxygens_on_one_Si": 14, "O_O_bonds": 0}, "structure_from_the_learned_potentials": {"cell_angstrom": [10.5, 10.5, 30.0], "elements": "O O O O Si Si O Si Si Si Si O O Si O O O O Si O O O Si O O O Si Si O Si Si Si Si O O O O Si O O O Si O Si O O O O Si O O O O O O Si Si O Si O O O O O Si O O O O Si O O Hf O O O O O O O O O O O O O O Hf O Hf O Hf O O Hf O O O O O Hf Hf O Hf O O O O O Hf O Hf Hf Hf O Hf O Hf O Hf O O O O O O Hf Hf Hf O Hf O O O Hf Hf Hf O O O O Hf Hf O O Nb O Nb O O O O Sn Nb O O O O O O O O O Sn Nb O O O Sn Sn", "tags": "11100110101111110100100100100100010101110111101110000011010011101010010111211112112221122211221212112121222222211222121212121112221211212112111211111111111111111111111111", "positions_angstrom": [[1.532, 5.472, 11.596], [5.976, 7.443, 13.14], [8.263, 4.233, 18.982], [1.158, 9.436, 7.546], [10.282, 9.322, 8.353], [5.967, 4.221, 13.978], [9.427, 7.375, 11.718], [3.871, 9.848, 6.861], [10.307, 1.605, 13.592], [7.702, 5.45, 6.812], [3.896, 0.198, 9.767], [4.425, 6.747, 11.11], [0.614, 6.916, 9.704], [8.08, 5.742, 15.745], [3.028, 10.009, 13.262], [9.127, 2.246, 12.694], [6.388, 6.367, 6.613], [7.48, 9.379, 11.478], [8.786, 3.986, 9.205], [4.925, 8.612, 6.691], [10.289, 4.445, 9.66], [4.45, 1.598, 9.182], [5.206, 7.167, 7.374], [5.098, 10.012, 10.602], [5.641, 7.363, 8.939], [8.546, 9.056, 5.773], [4.668, 6.57, 12.708], [4.771, 2.083, 7.669], [7.656, 3.997, 6.078], [1.062, 5.398, 9.999], [1.164, 9.407, 5.935], [3.706, 4.853, 8.269], [9.131, 0.048, 6.176], [4.917, 4.853, 9.368], [3.899, 6.18, 7.333], [8.076, 3.496, 10.589], [9.299, 10.493, 7.805], [7.75, 2.591, 11.902], [5.647, 10.354, 13.168], [4.963, 5.025, 13.018], [9.624, 7.906, 7.892], [0.133, 7.994, 10.818], [3.214, 6.899, 13.304], [6.258, 10.408, 11.666], [1.368, 8.117, 11.86], [0.422, 7.996, 5.527], [2.708, 0.532, 10.82], [6.926, 6.022, 10.8], [5.511, 6.195, 10.048], [3.931, 3.467, 7.437], [6.352, 2.299, 7.537], [4.395, 0.877, 6.626], [0.125, 0.099, 5.469], [2.744, 9.601, 5.676], [2.815, 0.79, 19.269], [2.408, 0.764, 12.407], [9.46, 7.758, 6.257], [0.683, 2.733, 14.461], [7.792, 2.586, 6.883], [8.871, 6.288, 6.036], [8.142, 0.792, 19.105], [6.929, 1.327, 11.332], [7.114, 5.22, 14.563], [8.246, 1.367, 5.894], [4.395, 9.991, 14.14], [8.867, 2.793, 8.094], [0.796, 0.829, 12.567], [2.251, 5.004, 8.968], [7.91, 5.144, 8.418], [1.759, 6.74, 12.64], [3.472, 9.816, 8.449], [10.375, 9.348, 9.969], [1.986, 2.512, 18.808], [3.115, 7.548, 18.913], [1.468, 9.492, 24.528], [4.997, 3.592, 15.153], [0.599, 9.106, 15.999], [5.729, 5.981, 20.544], [4.527, 8.668, 15.004], [6.711, 5.993, 24.531], [3.194, 9.396, 20.832], [6.056, 9.721, 17.064], [1.783, 7.741, 22.711], [9.526, 9.496, 24.478], [9.522, 6.001, 24.486], [5.58, 0.97, 18.83], [0.419, 2.454, 20.143], [5.563, 0.744, 24.099], [4.313, 4.251, 22.518], [8.155, 5.997, 23.009], [5.689, 9.496, 20.403], [4.522, 7.693, 20.398], [4.313, 0.744, 22.513], [7.038, 4.246, 22.715], [7.071, 2.534, 19.18], [7.038, 0.745, 22.715], [3.173, 5.965, 20.871], [4.269, 6.004, 24.476], [8.459, 5.984, 20.864], [3.058, 4.382, 18.754], [5.567, 4.245, 24.103], [4.428, 0.752, 20.468], [7.037, 7.745, 22.717], [4.44, 4.294, 20.414], [1.786, 0.744, 22.711], [9.565, 0.745, 22.525], [9.525, 2.495, 24.48], [6.712, 9.495, 24.531], [1.783, 4.248, 22.705], [2.901, 9.493, 22.995], [4.27, 9.496, 24.468], [9.768, 0.661, 20.363], [1.961, 9.407, 19.085], [0.32, 0.743, 24.106], [9.564, 4.248, 22.526], [5.562, 7.744, 24.103], [0.355, 0.263, 18.466], [0.321, 4.244, 24.106], [8.629, 9.813, 17.126], [0.318, 7.742, 24.109], [0.466, 9.549, 20.697], [1.467, 5.99, 24.529], [8.431, 9.454, 20.81], [1.468, 2.497, 24.522], [5.696, 2.595, 20.654], [3.147, 2.653, 20.79], [2.85, 2.397, 15.142], [2.903, 5.995, 22.998], [8.153, 9.495, 23.007], [4.27, 2.496, 24.467], [9.692, 4.184, 20.409], [6.712, 2.495, 24.527], [6.765, 2.138, 16.97], [5.652, 4.259, 18.588], [8.155, 2.495, 23.005], [9.758, 7.786, 20.41], [2.902, 2.496, 22.993], [4.326, 0.784, 15.205], [8.442, 2.516, 20.892], [9.565, 7.742, 22.525], [0.429, 5.82, 20.346], [1.693, 6.079, 18.841], [7.16, 9.431, 18.932], [4.312, 7.744, 22.515], [8.816, 7.185, 15.402], [0.251, 3.537, 16.354], [5.746, 7.678, 18.608], [10.028, 0.243, 16.641], [4.174, 6.308, 16.526], [1.069, 6.373, 16.851], [9.432, 4.798, 15.795], [2.377, 4.16, 15.901], [7.511, 7.515, 11.909], [5.369, 1.024, 16.916], [0.597, 4.123, 18.174], [6.76, 3.198, 13.033], [9.543, 2.225, 16.794], [1.525, 1.867, 16.746], [3.337, 9.64, 17.516], [7.193, 5.867, 17.044], [0.796, 6.664, 13.958], [8.284, 7.714, 18.966], [9.773, 0.579, 14.724], [4.54, 8.188, 16.944], [0.21, 7.354, 15.598], [3.928, 2.402, 17.213], [3.006, 2.076, 13.154], [0.593, 7.852, 18.86], [7.116, 5.992, 19.04], [4.329, 4.433, 16.968]]}, "structure_after_r2SCAN": {"cell_angstrom": [10.5, 10.5, 30.0], "elements": "O O O O Si Si O Si Si Si Si O O Si O O O O Si O O O Si O O O Si Si O Si Si Si Si O O O O Si O O O Si O Si O O O O Si O O O O O O Si Si O Si O O O O O Si O O O O Si O O Hf O O O O O O O O O O O O O O Hf O Hf O Hf O O Hf O O O O O Hf Hf O Hf O O O O O Hf O Hf Hf Hf O Hf O Hf O Hf O O O O O O Hf Hf Hf O Hf O O O Hf Hf Hf O O O O Hf Hf O O Nb O Nb O O O O Sn Nb O O O O O O O O O Sn Nb O O O Sn Sn", "tags": "11100110101111110100100100100100010101110111101110000011010011101010010111211112112221122211221212112121222222211222121212121112221211212112111211111111111111111111111111", "positions_angstrom": [[1.574, 5.396, 11.56], [6.061, 7.262, 13.212], [8.313, 4.066, 18.776], [1.158, 9.436, 7.546], [10.282, 9.322, 8.353], [5.974, 4.035, 13.806], [9.491, 7.381, 11.802], [3.871, 9.848, 6.861], [10.275, 1.47, 13.512], [7.702, 5.45, 6.812], [3.873, 0.203, 9.741], [4.505, 6.788, 11.131], [0.572, 6.87, 9.713], [8.075, 5.53, 15.562], [3.123, 9.915, 13.091], [9.144, 2.163, 12.598], [6.388, 6.367, 6.613], [7.406, 9.142, 11.266], [8.786, 3.986, 9.205], [4.925, 8.612, 6.691], [10.286, 4.407, 9.672], [4.45, 1.598, 9.182], [5.206, 7.167, 7.374], [5.037, 9.993, 10.587], [5.641, 7.363, 8.939], [8.546, 9.056, 5.773], [4.724, 6.467, 12.704], [4.771, 2.083, 7.669], [7.656, 3.997, 6.078], [1.058, 5.364, 9.986], [1.164, 9.407, 5.935], [3.706, 4.853, 8.269], [9.131, 0.048, 6.176], [4.909, 4.862, 9.376], [3.899, 6.18, 7.333], [8.055, 3.455, 10.559], [9.299, 10.493, 7.805], [7.761, 2.445, 11.788], [5.775, 10.241, 13.078], [4.999, 4.89, 12.868], [9.624, 7.906, 7.892], [0.163, 7.969, 10.829], [3.257, 6.745, 13.304], [6.304, 10.273, 11.538], [1.443, 8.039, 11.831], [0.422, 7.996, 5.527], [2.629, 0.518, 10.724], [6.965, 5.96, 10.767], [5.543, 6.194, 10.04], [3.931, 3.467, 7.437], [6.352, 2.299, 7.537], [4.395, 0.877, 6.626], [0.125, 0.099, 5.469], [2.744, 9.601, 5.676], [2.824, 0.607, 19.079], [2.392, 0.66, 12.319], [9.46, 7.758, 6.257], [0.652, 2.576, 14.396], [7.792, 2.586, 6.883], [8.871, 6.288, 6.036], [8.125, 0.597, 18.928], [7.075, 1.133, 11.168], [7.2, 4.97, 14.334], [8.246, 1.367, 5.894], [4.471, 9.891, 13.986], [8.867, 2.793, 8.094], [0.787, 0.629, 12.57], [2.251, 5.004, 8.968], [7.91, 5.144, 8.418], [1.818, 6.651, 12.597], [3.472, 9.816, 8.449], [10.4, 9.318, 9.974], [2.049, 2.362, 18.677], [3.167, 7.375, 18.738], [1.513, 9.315, 24.326], [5.012, 3.466, 15.015], [0.563, 8.964, 15.852], [5.772, 5.83, 20.342], [4.583, 8.565, 14.844], [6.756, 5.817, 24.329], [3.234, 9.222, 20.636], [6.0, 9.628, 16.946], [1.828, 7.565, 22.509], [9.571, 9.32, 24.276], [9.567, 5.824, 24.284], [5.517, 0.983, 18.618], [0.463, 2.23, 19.984], [5.608, 0.567, 23.898], [4.358, 4.074, 22.316], [8.2, 5.82, 22.807], [5.7, 9.371, 20.105], [4.568, 7.538, 20.197], [4.358, 0.567, 22.311], [7.083, 4.069, 22.513], [7.113, 2.37, 19.02], [7.082, 0.568, 22.513], [3.207, 5.791, 20.674], [4.314, 5.827, 24.274], [8.487, 5.797, 20.659], [3.124, 4.241, 18.575], [5.612, 4.069, 23.901], [4.454, 0.58, 20.262], [7.082, 7.569, 22.516], [4.51, 4.132, 20.233], [1.831, 0.567, 22.509], [9.61, 0.569, 22.323], [9.57, 2.318, 24.278], [6.757, 9.319, 24.329], [1.828, 4.071, 22.504], [2.946, 9.316, 22.793], [4.315, 9.32, 24.266], [9.79, 0.469, 20.167], [1.98, 9.228, 18.892], [0.365, 0.567, 23.904], [9.609, 4.071, 22.324], [5.607, 7.568, 23.902], [0.317, 0.023, 18.287], [0.366, 4.068, 23.905], [8.571, 9.584, 16.93], [0.363, 7.566, 23.907], [0.481, 9.37, 20.536], [1.512, 5.814, 24.327], [8.446, 9.239, 20.588], [1.512, 2.321, 24.32], [5.763, 2.455, 20.52], [3.194, 2.495, 20.572], [2.844, 2.259, 15.045], [2.948, 5.819, 22.796], [8.198, 9.319, 22.805], [4.315, 2.32, 24.265], [9.757, 3.999, 20.19], [6.756, 2.318, 24.325], [6.879, 2.01, 16.755], [5.695, 4.092, 18.41], [8.2, 2.318, 22.804], [9.795, 7.588, 20.23], [2.947, 2.32, 22.791], [4.353, 0.68, 15.041], [8.493, 2.349, 20.681], [9.61, 7.566, 22.323], [0.465, 5.66, 20.223], [1.736, 5.905, 18.724], [7.237, 9.2, 18.7], [4.357, 7.567, 22.313], [8.799, 6.974, 15.218], [0.279, 3.398, 16.27], [5.793, 7.502, 18.389], [9.97, 0.061, 16.501], [4.18, 6.18, 16.322], [1.006, 6.168, 16.735], [9.413, 4.591, 15.713], [2.363, 4.024, 15.8], [7.57, 7.37, 11.961], [5.441, 0.967, 16.713], [0.62, 3.972, 18.13], [6.675, 2.923, 12.896], [9.598, 2.06, 16.739], [1.549, 1.725, 16.65], [3.197, 9.403, 17.259], [7.138, 5.658, 16.826], [0.825, 6.531, 13.89], [8.348, 7.485, 18.732], [9.662, 0.455, 14.615], [4.541, 8.061, 16.765], [0.182, 7.197, 15.495], [3.957, 2.288, 17.026], [2.963, 1.98, 13.056], [0.64, 7.66, 18.71], [7.152, 5.796, 18.827], [4.354, 4.323, 16.804]]}, "run_times": ["melt and quench of 2 cells with the learned potential PET-MAD, 64 runs (170 atoms): 2,131 to 8,545 s each on 4 vCPUs (AMD EPYC, Intel Xeon).", "r²SCAN relaxation, 128 runs (170 atoms): 104 to 881 s each on 16 vCPUs (AMD EPYC, Intel Xeon).", "HSE06 single point, 3 runs (170 atoms): 659 to 1,040 s each on 16 vCPUs (AMD EPYC, Intel Xeon)."]}